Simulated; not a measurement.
{"formula": "K4Ge(P2S6)2", "space_group": "C2/c", "property": "relaxed structure and ground state", "method": {"name": "revPBE+D3", "program": "dft", "in_general": "The crystal is relaxed with density functional theory in a plane-wave PAW code, using revPBE+D3, with spin. That is revPBE, a GGA functional, with the D3(BJ) correction for dispersion forces. DFT starts from a learned potential's guess (PET-MAD or PET-OMat) where that lies near the starting structure, and from the starting structure too where the guess goes far. A few collinear magnetic orders are tried wherever a moment survives, and the relaxation keeps the starting symmetry unless such an order lowers it. All this is at 0 K, for perfectly ordered crystals, without zero-point energy, spin–orbit coupling or a Hubbard U."}, "values": {"volume_Å3_per_atom": 24.43, "density_g_per_cm3": 2.39, "formation_energy_eV_per_atom": -0.723, "band_gap_eV": 1.97, "least_direct_gap_eV": 2.01, "magnetic_order": "none"}, "structure": {"cell": {"a": 11.791, "b": 7.637, "c": 23.098, "beta": 99.42}, "sites": [["K", "8f", 0.0953, 0.093, 0.1875], ["K", "8f", 0.1831, 0.4755, 0.5463], ["Ge", "4e", 0, 0.5461, 0.25], ["P", "8f", 0.0938, 0.2799, 0.8747], ["P", "8f", 0.1509, 0.4388, 0.384], ["S", "8f", 0.0421, 0.2949, 0.4206], ["S", "8f", 0.0738, 0.3224, 0.6779], ["S", "8f", 0.079, 0.2021, 0.9544], ["S", "8f", 0.1479, 0.3756, 0.2918], ["S", "8f", 0.1878, 0.1396, 0.8267], ["S", "8f", 0.1856, 0.0606, 0.5776]], "relaxed_in": "revPBE+D3", "starting_structure": "a measured one from the Crystallography Open Database", "before_relaxation": {"space_group": "C2/c", "cell": {"a": 12.169, "b": 7.838, "c": 23.185, "beta": 100.19}, "sites": [["K", "8f", 0.0974, 0.0821, 0.1841], ["K", "8f", 0.1862, 0.4786, 0.5458], ["Ge", "4e", 0, 0.5367, 0.25], ["P", "8f", 0.0955, 0.2906, 0.874], ["P", "8f", 0.1473, 0.4357, 0.3834], ["S", "8f", 0.0406, 0.3019, 0.4192], ["S", "8f", 0.0655, 0.3275, 0.6797], ["S", "8f", 0.0764, 0.2097, 0.9511], ["S", "8f", 0.1413, 0.3722, 0.2922], ["S", "8f", 0.1899, 0.159, 0.8285], ["S", "8f", 0.1951, 0.0711, 0.5783]]}}, "measured": ["Measured at an unlisted temperature: a = 12.169 Å, b = 7.838 Å, c = 23.185 Å and β = 100.19° (Morris et al., Journal of the American Chemical Society, 2012; COD 4119038). The relaxed volume is 5.7% smaller. In the measured cell, the relaxed fractional coordinates put every atom within 0.16 Å of its measured place."], "notes_on_the_results": {"notes": ["Relaxed K₄Ge(P₂S₆)₂: space group C2/c, 42 atoms in the primitive cell, 24.43 Å³ per atom, 2.39 g/cm³", "Neighbours: K1 has 9 S at 3.14 to 3.75 Å [1 more S at 4.22 Å]. K2 has 10 S at 3.25 to 3.81 Å [1 more S at 4.53 Å]. Ge has 4 S (2 at 2.24 and 2 at 2.26 Å) [GeS₄ tetrahedron, angles 102 to 127°]. P1 and P2 have 3 S at 1.97 to 2.18 Å and 1 P at 2.25 Å. S1 has 1 P at 1.98 Å and 4 K (3 at 3.15 to 3.39 and 1 at 3.81 Å). S2 has 1 P at 2.17 Å, 1 Ge at 2.24 Å (P–S–Ge 93°) and 2 K at 3.19 and 3.68 Å. S3 and S6 have 1 P at 1.97 to 1.99 Å and 3 K at 3.14 to 3.73 Å. S4 has 1 P at 2.18 Å, 1 Ge at 2.26 Å (P–S–Ge 100°) and 3 K (1 at 3.22, 1 at 3.42 and 1 at 3.68 Å). S5 has 1 P at 2.00 Å and 4 K at 3.32 to 3.75 Å. The shortest K–P distance is 3.72 Å, K–K 3.94 Å and K–Ge 3.98 Å.", "Formation energy: −0.723 eV per atom, from bcc K (space group Im-3m), Ge (space group Fd-3m), black P (space group Cmce; measured enthalpies usually start from red P or else from white P, which lies higher) and orthorhombic S₈ (space group Fddd).", "Magnetism: no moments survive from a start with parallel spins.", "Band gap (revPBE+D3): 1.97 eV, indirect, from a point near k = (0.33, 0, 0.33) to a point near k = (0, 0.17, 0). At their nearest, the two edges' k-points lie 0.26 Å⁻¹ apart. The least direct gap is 2.01 eV, at Γ. Here k is in the reciprocal axes of the conventional cell."]}, "run_times": {"this_calculation": ["The learned potential PET-MAD, first guess at the structure, which DFT may not use (42 atoms): 14 s on 4 vCPUs (AMD EPYC).", "revPBE+D3 single point, 2 runs (42 atoms): 39 s (12 k-points, spin-polarised) and 43 s (48 k-points) on 16 vCPUs (Intel Xeon).", "revPBE+D3 relaxation (42 atoms, 12 k-points, 9 steps): 15 s on 16 vCPUs (AMD EPYC).", "revPBE+D3 single point with band energies, 3 runs (42 atoms, 12 k-points): from 14 s (bands at 15 k-points) to 34 s (bands at 24 k-points) on 16 vCPUs, summing to 67 s.", "s-dftd3, D3 dispersion energies at several volumes (42 atoms): 1 s on 4 vCPUs (AMD EPYC).", "Together these used 45 vCPU-minutes."]}}